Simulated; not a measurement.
{"formula": "Rb3NaNp2Te6", "space_group": "C2/m", "property": "Mössbauer parameters", "of": {"nucleus": "237Np"}, "method": {"name": "r²SCAN+rVV10", "program": "dft", "known_error": "In our tests its isomer shifts missed 6 measured ones by 6 mm/s on average, of a range of 92."}, "notes": ["The parameters are for atoms at rest. They are calculated with harder PAW data than usual. Velocities are for the γ ray of 59.54 keV. The coupling is eQVzz, for the ground level's tabulated quadrupole moment Q of +3886 mb (Stone, IAEA, INDC(NDS)-0833, 2021).", "The isomer shift is against NpAl₂, from the density at the nucleus by a straight line that is fitted to the measured shifts of 6 sites. So few sites, of which only one is in a metal, make the known error itself unsure. The one of Np(VI) was missed by 16 mm/s when it was left out of the fit. We haven't compared this nucleus's calculated couplings with measured ones.", "Spin–orbit coupling is left out, which can move the gradients at and beside Np and Te. In our tests it moved some heavy elements' by next to nothing, and Bi's in Bi₂Se₃ by over half.", "The gradients are those of the magnetic state, whose order, uneven filling of the orbitals or slight distortion can give a site a gradient or an asymmetry that the structure's symmetry forbids.", "The remaining notes are on the crystal's structure and ground state.", "A partly filled 5f shell has several states in r²SCAN, and a calculation can end in one that is up to 0.1 eV per atom above the lowest, with another gap and another ranking of the magnetic orders.", "The ground state's moments on neptunium are the spins alone, without the orbital moments that spin–orbit coupling brings. The real moments on neptunium, and their order, may be quite different, or they may vanish.", "With moments on an open 5f shell, the gap in r²SCAN+rVV10 was typically one to two thirds of HSE06's in our tests, both without spin–orbit coupling, which may narrow them.", "With spin–orbit coupling a gap in r²SCAN+rVV10 is usually too narrow, so it needn't be nearer the real one than the gap without.", "r²SCAN+rVV10 can choose the wrong magnetic order, or give one to a crystal that really has none."], "caution": "The crystal's structure or ground state is in some doubt; see the notes after the results.", "values": {"sites": {"Np": {"isomer_shift_mm_per_s": 4, "quadrupole_coupling_mm_per_s": null}}}, "structure": {"cell": {"a": 7.925, "b": 13.712, "c": 8.767, "beta": 107.39}, "sites": [["Rb", "2a", 0, 0, 0], ["Rb", "4g", 0, 0.3427, 0], ["Na", "2d", 0, 0.5, 0.5], ["Np", "4h", 0, 0.1677, 0.5], ["Te", "4i", 0.2142, 0, 0.698], ["Te", "8j", 0.2449, 0.3231, 0.7037]], "relaxed_in": "r²SCAN+rVV10", "starting_structure": "a calculated one from the Alexandria database"}, "ground_state": {"method": "r²SCAN+rVV10", "program": "dft", "energy_above_hull_meV_per_atom": 27, "magnetic_order": "antiferromagnetic"}, "notes_on_the_results": {"notes": ["At Np the calculation gives a quadrupole coupling eQVzz of +5.51 mm/s, from Vzz = +2.82 at 58° to its shortest bond (to Te) and η = 0.54, with Vzz in 10²¹ V/m².", "No quadrupole coupling is given as a value, since the f shell may be partly filled, and this calculation can't be relied on for which of its orbitals are filled.", "No hyperfine field is given, since at Np it usually comes mostly from the 5f electrons' orbital moment, which needs spin–orbit coupling.", "The remaining notes are on the crystal's structure and ground state.", "The ground state's band edges weren't searched for again with spin–orbit coupling, so its gap with that may be too wide."]}, "run_times": {"this_property": ["r²SCAN+rVV10 single point with electric field gradients (24 atoms, 48 k-points, spin-polarised, 800 eV cutoff): 35 min on 32 vCPUs (Intel Xeon)."]}}